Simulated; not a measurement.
{"formula": "Sc2BiTe", "space_group": "R3m", "property": "optical response and colour of a metal", "method": {"name": "r²SCAN+rVV10", "program": "dft", "known_error": "In our tests on 21 metals, its reflectance near 633 nm missed the measured one by 4 percentage points in the median, but by 19 to 28 in copper, TiN and AuAl₂, and in an earlier test by 38 in VN."}, "notes": ["The spectrum is that of independent particles, without local fields or spin–orbit coupling. The free electrons' damping isn't calculated, but taken as 0.1 eV. The transitions between bands are smeared by 0.1 eV, and their lifetimes, which would smooth peaks and dips, are left out.", "A reflectance is a flat surface's at normal incidence, and the colour is that of its mirror reflection in daylight. They and ε are means over polarisations. The film is free-standing and has that mean ε, and the sunlight is AM1.5G. The sphere is far smaller than the wavelength, and a value for a range is a mean over photon energy. The dip is the lowest clear local minimum from 390 to 750 nm, and its place is only rough.", "These are the figures of the magnetic order that is given, and can change much with that order. The plasma energy and colour can be far off if the moments are false.", "The lowest plasmon is taken as the first energy at which ε₁ rises through zero with an ε₂ under 2, or under 5 if that zero is sharp. The strongest peak of energy loss can lie far higher. Over 8 eV ε₁ often grazes zero, so the plasmon can be many eV wide, and another zero could have counted. Its energy hasn't been tested against measurement."], "caution": "The crystal's structure or ground state is in some doubt; see the notes after the results.", "structure": {"cell": {"a": 4.105, "c": 21.662}, "sites": [["Sc", "3a", 0, 0, 0], ["Sc", "3a", 0, 0, 0.1715], ["Bi", "3a", 0, 0, 0.5831], ["Te", "3a", 0, 0, 0.754]], "relaxed_in": "r²SCAN+rVV10", "starting_structure": "a calculated one from the Alexandria database"}, "values": {"unscreened_plasma_energy_of_free_electrons_eV": 2.24, "least_unscreened_plasma_energy_over_polarisations_eV": 1.57, "polarisation_of_plasmon_and_onset": "across c", "lowest_plasmon_eV": 15.89, "interband_onset_eV": null, "reflectance_percent": {"450 nm": 37, "550 nm": 40, "633 nm": 42, "650 nm": 42}, "permittivity_at_633_nm": {"ε1": 8.7, "ε2": 13}, "dip_in_reflectance": {"wavelength_nm": 470, "reflectance_percent": 36}, "interband_ε2": {"0.5 eV": 12, "0.75 eV": 22, "1 eV": 16, "1.25 eV": 8.9, "1.5 eV": 9.9, "2 eV": 13, "3 eV": 12, "5 eV": 8.3}, "colour_CIELAB": {"L*": 69, "a*": 1, "b*": 3, "C*": 3}, "sunlight_absorbed_by_an_opaque_piece_percent": 59, "daylight_through_a_10_nm_film_percent": 34, "width_of_hyperbolic_range_eV": 0.05, "absorption_of_a_small_sphere_in_water_um2_per_um3": {"400 to 700 nm": 12, "700 to 1350 nm": 5.7}, "mean_interband_ε2_from_800_to_2500_nm": 15}, "ground_state": {"method": "r²SCAN+rVV10", "program": "dft", "energy_above_hull_meV_per_atom": 99, "magnetic_order": "ferromagnetic", "kind_of_order_is_decided_in_this_method": false}, "notes_on_the_results": {"notes": ["The free electrons' plasma energy is 2.24 eV (2.5 across c and 1.6 along c). The plasmon is given for light polarised across c, where the crystal conducts best. That polarisation's ε₁ first rises through zero at 0.43 eV, but with an ε₂ of 16 that is too damped to count as a plasmon. The lowest zero that is sharp, or has little loss, is the plasmon at 15.89 eV.", "Up to 8 eV, the mean ε₂ of the transitions between bands has local peaks of 22 at 0.8 eV, 14 at 1.9 eV and 13 at 3.6 eV. For light polarised across c, the ε₂ of the transitions between bands is already over 1 at 0.3 eV, the lowest energy that is looked at, so no onset is given. A clear window, in which it stays under 1 just above the plasmon, is looked for only where the plasmon lies under 5 eV.", "At 633 nm, depending on the polarisation, it reflects 40% across c and 44% along c, a contrast of 3 points by the unrounded values.", "Between 0.5 and 5 eV, a small sphere of it in water absorbs with its most prominent peak at 1.16 eV, where its cross-section for each volume is 7.0 μm² per μm³ and ε is 4.8 + 8.9i for the polarisation that absorbs most. By 5 eV that cross-section has risen further, to 60. The sphere's plasmon needs ε₁ near −3.5 and a small ε₂.", "From 0.3 eV, the lowest energy that is looked at, to 0.35 eV the crystal is hyperbolic: ε₁ is negative for one polarisation and positive for another, and in both larger in size than ε₂. The loss matters least at 0.31 eV, where ε is −31 + 21i across c and 11 + 7.8i along c. Its upper end is set by the negative ε₁, and just beyond it ε is −14 + 16i across c.", "The remaining notes are on the crystal's structure and ground state.", "The crystal lies 99 meV per atom above another structure of this formula, one from OQMD in space group Pbcm.", "The magnetic order is undecided, since the lowest states are too close to rank with confidence. DFT often gives a metal weak moments that the real one lacks, so this one's may not be real."]}, "run_times": {"this_property": ["r²SCAN+rVV10 single point with independent-particle optics (4 atoms, 2,048 k-points, 67 bands, k·p interpolation between the k-points, spin-polarised): 46 s on 16 vCPUs (AMD EPYC)."]}}